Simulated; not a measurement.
{"formula": "Sr3RhC4", "space_group": "C2/m", "property": "orbital make-up of the electronic states", "method": {"name": "r²SCAN, with Löwdin's projections of the states", "program": "our DFT code", "known_error": "In our tests on 61 crystals, our DFT code and VASP agreed within 0.05 eV on a centre and 1 point on a share nine times in ten, but another choice of orbitals often changes a share by 10 to 60% of itself, and typically moves a centre by 0.1 eV, or by 0.3 for an early metal's d and 0.7 for a metal's p."}, "notes": ["Our DFT code projects the states on free atoms' orbitals, made orthogonal by Löwdin's method, and our own script averages over energy, so counts and shares are approximate.", "A shell's centre is the mean energy of the middle 80% of its filled states, over all its element's atoms, and its marks are the means around their 10% and 90% points. Its count includes its share of the bonds, so a formally empty shell has one too.", "Energies are from the Fermi level, and states are counted down to −12 eV, or −17 for C 2p. A shell may have gaps between its marks, so its centre is a mean and needn't be a level. Weight in a distant band can pull a mark far out, and the centre too.", "Densities of states are of both spins, and are converged to about 5%, except beside narrow peaks and in dips. Those at the Fermi level are averaged over about 0.1 eV, so beside a steep edge they take in its tail.", "The rest of the states lies in shells that aren't named, such as most elements' outer s, or in no orbital, as between the atoms. Most metals' empty p shells aren't projected on, so their neighbours' counts and shares take in part of that weight.", "The empty d shell of Sr is projected on for the shares, and not for the counts.", "The d shell of Sr is wide enough to take in part of the neighbours' states, so its weight at the Fermi level can be too high."], "values": {"filled_shells": {"Rh 4d": {"electrons_per_atom": 8.6, "centre_eV": -2.46, "lower_mark_eV": -5.4, "upper_mark_eV": -1.7}, "C 2p": {"electrons_per_atom": 3.4, "centre_eV": -4.94, "lower_mark_eV": -9.8, "upper_mark_eV": -2.5}}, "states_at_the_fermi_level_per_eV_per_atom": 0.28, "mean_states_per_eV_per_atom_in_ranges_from_the_fermi_level": {"−1.5 to 0 eV": 0.12, "−0.3 to 0 eV": 0.27, "0 to 0.3 eV": 0.32, "0 to 1.5 eV": 0.33}, "shares_at_the_fermi_level_percent": {"Sr 4d": 52, "C 2p": 31, "Rh 4d": 5, "the rest": 11}, "states_at_the_fermi_level_per_eV_per_atom_of_its_element": {"Sr 4d": 0.39, "Rh 4d": 0.12, "C 2p": 0.18}}, "structure": {"cell": {"a": 17.401, "b": 3.968, "c": 4.37, "beta": 96.85}, "sites": [["Sr", "2a", 0, 0, 0], ["Sr", "4i", 0.1739, 0, 0.7208], ["Rh", "2d", 0, 0.5, 0.5], ["C", "4i", 0.3301, 0, 0.7577], ["C", "4i", 0.3985, 0, 0.6713]], "relaxed_in": "r²SCAN", "starting_structure": "a calculated one from the Alexandria database"}, "ground_state": {"method": "r²SCAN", "program": "our DFT code", "energy_above_hull_meV_per_atom": 0, "magnetic_order": "none"}, "notes_on_the_results": {"notes": ["Within 1.5 eV of the Fermi level the density of states, per eV and atom and averaged over about 0.1 eV, is highest (0.44) at the upper end of that range. Unaveraged, it is under 0.002, as in a gap or a very light band, from about −1.07 to −0.77 eV."]}, "run_times": {"this_property": ["Our DFT code, r²SCAN single point with density of states, 2 runs (8 atoms, 648 k-points, 4,335-point k-mesh for the density of states): 33 to 37 s each on 16 vCPUs (AMD EPYC).", "Of these, the runs added for the analysis of the shells (methods run: r²SCAN) used 9.9 vCPU-minutes.", "Of these, the runs added for the analysis of the Fermi level (methods run: r²SCAN) used 8.8 vCPU-minutes.", "A calculation may also rest on runs that weren't added for it."]}}